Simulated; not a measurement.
{"formula": "Ba5P2O2", "space_group": "Fmmm", "property": "effective masses", "method": {"name": "r²SCAN+rVV10 without spin–orbit coupling or phonons, as the bare bands' conductivity masses, averaged over each edge's carriers at 300 K", "program": "The DFT code and BoltzTraP2 26.3.1", "known_error": "In our tests against HSE06 with spin–orbit coupling, r²SCAN's mean masses were 8% off for the electrons of 12 semiconductors and 13% off for the holes of nine, which were mostly too light."}, "notes": ["A carrier's mass is the harmonic mean over directions.", "The distance to the next band is the least at one k-point, among the states within 0.1 eV of the edge.", "Coordinates of k are in the reciprocal axes of the conventional cell."], "caution": "The crystal's structure or ground state is in some doubt; see the notes after the results.", "values": {"electron_mass_mₑ": 0.44, "electron_masses_by_direction_mₑ": {"along c": 0.36, "along a": 0.47, "along b": 0.53}, "electron_density_of_states_mass_mₑ": 0.4, "effective_density_of_conduction_states_at_300_K_per_cm3": 6.4e+18, "conduction_bottom_at": "Γ", "distance_to_the_next_conduction_band_eV": 0.22, "hole_mass_mₑ": 1.1, "hole_masses_by_direction_mₑ": {"along c": 0.8, "along b": 1.3, "along a": 1.5}, "hole_density_of_states_mass_mₑ": 2.6, "effective_density_of_valence_states_at_300_K_per_cm3": 1e+20, "valence_top_at": "zone-boundary point k = (0, 0, 1)", "distance_to_the_next_valence_band_eV": 0.05}, "structure": {"cell": {"a": 10.27, "b": 10.422, "c": 20.815}, "sites": [["Ba", "8f", 0.25, 0.25, 0.25], ["Ba", "8h", 0, 0.1746, 0], ["Ba", "8i", 0, 0, 0.2335], ["Ba", "16n", 0.2157, 0, 0.3905], ["P", "16m", 0, 0.2288, 0.3559], ["O", "8d", 0.25, 0, 0.25], ["O", "8g", 0.1763, 0, 0]], "relaxed_in": "r²SCAN+rVV10", "starting_structure": "a calculated one from the Alexandria database"}, "ground_state": {"method": "r²SCAN+rVV10", "program": "dft", "energy_above_hull_meV_per_atom": 30, "magnetic_order": "none"}, "notes_on_the_results": {"notes": ["The remaining notes are on the crystal's structure and ground state.", "Another structure of this formula, one from Alexandria in space group Ima2, lies 10 meV per atom below the crystal.", "At its size, the gap in r²SCAN+rVV10 is typically 20 to 40% too narrow, by our tests, and can be under half the real one."]}, "run_times": {"this_property": ["r²SCAN+rVV10 single point with band energies, 6 runs (18 atoms, 45 k-points): from 13 s (bands at 27 k-points) to 45 s (bands at 259 k-points) on 16 vCPUs (AMD EPYC), summing to 3.2 min.", "BoltzTraP2, band interpolation and Boltzmann transport (18 atoms, 8 bands, 654 irreducible k-points): 15 s on 4 vCPUs (AMD EPYC).", "Together these used 53 vCPU-minutes."]}}